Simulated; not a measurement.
{"material": "amorphous Hf₀.₇Ta₀.₃O₂.₁₅ on Si₃Ge", "family": "amorphous insulators on silicon, germanium and other cubic channels", "design": {"channel": "Si3Ge", "host": "Hf", "guest": "Ta", "share": 0.3, "nitrogen": 0}, "what": "one periodic stack of amorphous Hf₀.₇Ta₀.₃O₂.₁₅ and Si₃Ge(001), with two interfaces", "formula": "Hf24Ta10Ge24O89Si64", "method": "A stack is periodic, with two abrupt interfaces on Si₃Ge(001), and has no native oxide, interlayer, hydrogen or fixed charge. The insulator has just enough extra anions to take the electrons of the faces' cut bonds. The channel is an unstrained, ordered cell of eight atoms, and not a random alloy. The insulator was melted and quenched between the faces by the learned potential PET-MAD, with every mass set to 25 u, under restraints that keep the channel whole, its back bonds free of anions, the anions apart and the film unpolarised. Then r²SCAN relaxed it for up to about eight steps at one k-point, with the channel's inner planes held, and lined up the two sides by the potentials at their atoms. The insulator's edges are medians over 6 cells of the glass alone, which PET-MAD quenched and r²SCAN relaxed. They are from PBE0 with 1/ε∞ of exact exchange, in one snapshot of PET-MAD's zero-point and 300 K vibrations. The channel's edges are HSE06's at r²SCAN's lattice, with the valence edge raised as spin–orbit coupling raises r²SCAN's. The code is our DFT code, but for the channel's lattice and spin–orbit shift and the glass's ε∞, which are VASP's.", "check_against_measurements": {"summary": "This method failed its check, against internal photoemission from one group on 12 channels and photoemission from seven groups on silicon. Between channels, a change in the insulator's conduction edge over the channel's valence edge was 0.68 eV off (root mean square), where 0.5 was allowed and predicting no change gives 0.70. A change of insulator was 0.69 eV off for electrons, against 0.64, and 0.87 for holes, against 0.92. Without silica, both were about twice as far off as predicting no change. Against internal photoemission, the conduction edges of insulators other than silica lay 0.5 eV too low on silicon, on average, and 0.5 eV too high on germanium. Barriers for holes were 0.7 eV too high on average, and Al₂O₃'s and HfO₂'s on silicon 0.9 to 2.3 eV too high. Nine of the alloy channels weren't compared, SiGe among them. The channel's gap, which the barrier for electrons subtracts, is unchecked, as are the density, the permittivity and the bonds.", "properties": {}}, "caveats": ["The potential feels no long-range field, and it sets where the ions near the interface end up, and so the interface's dipole. Melting eight pairs again in r²SCAN moved their mean barriers by up to 0.7 eV, and the standard errors leave that out.", "A stack has a gap if r²SCAN gives it over 0.3 eV at its one k-point. The others are averaged in, and the mean is unsound if they are the majority.", "By our own rule, a cell is partly crystallised if its cations' strongest Bragg peak is over half a perfect crystal's. Glassy ones have 0.15 to 0.4 of it, and some lie between.", "The hybrid's gaps of these glasses can miss those of real films by about 2 eV either way. Silica's is 9.9 eV against a measured 8.9 (Afanas'ev and Stesmans, 2000)."], "against_photoemission": "This very pair wasn't compared. In the check's HfO₂ on Si, the insulator's conduction edge over the channel's valence edge is 0.65 eV below the median of 3 series of measurements (whose values span 0.1 eV), and the barrier for holes is 1.12 eV above the median of 6 series of measurements (whose values span 0.6 eV). In the check's Hf₀.₇Si₀.₃O₂ on Si, the insulator's conduction edge over the channel's valence edge is 0.37 eV below the median of 2 series of measurements (whose values span 0.5 eV), and the barrier for holes is 1.20 eV above the median of 2 series of measurements (whose values span 0.6 eV). In the check's Hf₀.₉Si₀.₁O₂ on Si, the insulator's conduction edge over the channel's valence edge is 0.25 eV below one group's measured value, and the barrier for holes is 0.63 eV above one group's measured value. This design may miss by another amount.", "this_stack": {"electron_barrier_ev": 1.514, "hole_barrier_ev": 3.329, "r2scan_gap_at_one_k_point_ev": 1.13}, "mean_of_all_stacks": {"electron_barrier_ev": 1.363, "hole_barrier_ev": 3.481, "percent_with_a_gap": 90.0}, "partly_crystallised": false, "strongest_bragg_peak_of_the_cations": 0.289, "mean_atom_of_the_channel_faces": {"bonds_to_insulator_anions": 2.125, "bonds_to_insulator_cations": 0.0, "bonds_along_the_face": 0.0, "share_with_under_four_bonds": 0.0}, "largest_force_left_ev_angstrom": 0.107, "quench_ps": 14.1, "structure_from_learned_potential": {"lattice_angstrom": [[10.99, 0.0, 0.0], [0.0, 10.99, 0.0], [0.0, 0.0, 30.546]], "sites_fractional": [["Si", 0.9821, 0.0018, 0.4623], ["Si", 0.273, 0.2835, 0.4454], ["Si", 0.0128, 0.5177, 0.4416], ["Si", 0.2189, 0.7178, 0.4604], ["Si", 0.5067, 0.0315, 0.4456], ["Si", 0.7233, 0.2213, 0.4432], ["Si", 0.4937, 0.4822, 0.4567], ["Si", 0.7341, 0.7118, 0.4477], ["Ge", 0.1225, 0.3731, 0.4014], ["Si", 0.3696, 0.1338, 0.4018], ["Ge", 0.1231, 0.8797, 0.4159], ["Si", 0.3769, 0.6263, 0.4134], ["Ge", 0.6186, 0.3753, 0.4052], ["Si", 0.8789, 0.1189, 0.4064], ["Ge", 0.6206, 0.871, 0.4095], ["Si", 0.8759, 0.6285, 0.4], ["Si", 0.9961, 0.2448, 0.3597], ["Ge", 0.2451, 0.9962, 0.3621], ["Si", 0.0052, 0.759, 0.3614], ["Ge", 0.2561, 0.5072, 0.3607], ["Si", 0.4989, 0.2514, 0.3582], ["Ge", 0.7498, 0.9951, 0.3611], ["Si", 0.4954, 0.7473, 0.363], ["Ge", 0.7486, 0.4977, 0.3588], ["Si", 0.1236, 0.1264, 0.3148], ["Si", 0.3764, 0.3736, 0.3148], ["Si", 0.1236, 0.6264, 0.3148], ["Si", 0.3764, 0.8736, 0.3148], ["Si", 0.6236, 0.1264, 0.3148], ["Si", 0.8764, 0.3736, 0.3148], ["Si", 0.6236, 0.6264, 0.3148], ["Si", 0.8764, 0.8736, 0.3148], ["Si", 0.9986, 0.0014, 0.2708], ["Si", 0.2514, 0.2486, 0.2708], ["Si", 0.9986, 0.5014, 0.2708], ["Si", 0.2514, 0.7486, 0.2708], ["Si", 0.4986, 0.0014, 0.2708], ["Si", 0.7514, 0.2486, 0.2708], ["Si", 0.4986, 0.5014, 0.2708], ["Si", 0.7514, 0.7486, 0.2708], ["Ge", 0.1236, 0.3736, 0.2259], ["Si", 0.3764, 0.1264, 0.2259], ["Ge", 0.1236, 0.8736, 0.2259], ["Si", 0.3764, 0.6264, 0.2259], ["Ge", 0.6236, 0.3736, 0.2259], ["Si", 0.8764, 0.1264, 0.2259], ["Ge", 0.6236, 0.8736, 0.2259], ["Si", 0.8764, 0.6264, 0.2259], ["Si", 0.9986, 0.2486, 0.1799], ["Ge", 0.2514, 0.0014, 0.1799], ["Si", 0.9986, 0.7486, 0.1799], ["Ge", 0.2514, 0.5014, 0.1799], ["Si", 0.4986, 0.2486, 0.1799], ["Ge", 0.7514, 0.0014, 0.1799], ["Si", 0.4986, 0.7486, 0.1799], ["Ge", 0.7514, 0.5014, 0.1799], ["Si", 0.1236, 0.1264, 0.1349], ["Si", 0.3764, 0.3736, 0.1349], ["Si", 0.1236, 0.6264, 0.1349], ["Si", 0.3764, 0.8736, 0.1349], ["Si", 0.6236, 0.1264, 0.1349], ["Si", 0.8764, 0.3736, 0.1349], ["Si", 0.6236, 0.6264, 0.1349], ["Si", 0.8764, 0.8736, 0.1349], ["Si", 0.0009, 0.0009, 0.0902], ["Si", 0.2519, 0.2478, 0.0898], ["Si", 0.0023, 0.5032, 0.0909], ["Si", 0.2479, 0.7503, 0.091], ["Si", 0.5007, 0.0028, 0.0904], ["Si", 0.747, 0.2515, 0.0899], ["Si", 0.5031, 0.4989, 0.09], ["Si", 0.7528, 0.7472, 0.0903], ["Ge", 0.1244, 0.3744, 0.0455], ["Si", 0.3838, 0.1323, 0.0446], ["Ge", 0.1264, 0.8766, 0.0445], ["Si", 0.3791, 0.6299, 0.0487], ["Ge", 0.6212, 0.372, 0.0412], ["Si", 0.8807, 0.1318, 0.0473], ["Ge", 0.6223, 0.8685, 0.0461], ["Si", 0.8859, 0.6322, 0.0459], ["Si", 0.9838, 0.2687, 0.0012], ["Ge", 0.2793, 0.9848, 0.9998], ["Si", 0.9999, 0.7607, 0.9979], ["Ge", 0.2775, 0.4858, 0.002], ["Si", 0.4894, 0.2561, 0.9927], ["Ge", 0.7384, 0.017, 0.0036], ["Si", 0.478, 0.7647, 0.0017], ["Ge", 0.7807, 0.484, 0.0017], ["O", 0.8987, 0.8941, 0.4814], ["O", 0.178, 0.1676, 0.5835], ["O", 0.2376, 0.0411, 0.7419], ["O", 0.408, 0.5119, 0.701], ["O", 0.5483, 0.4584, 0.9057], ["O", 0.65, 0.3036, 0.7943], ["Hf", 0.9322, 0.3392, 0.7294], ["O", 0.0423, 0.7403, 0.7001], ["O", 0.979, 0.5447, 0.8052], ["O", 0.7556, 0.5449, 0.9503], ["Hf", 0.4706, 0.6689, 0.7191], ["O", 0.0408, 0.9878, 0.8986], ["Hf", 0.8555, 0.171, 0.8388], ["O", 0.6894, 0.7681, 0.5737], ["O", 0.0501, 0.2183, 0.7075], ["Hf", 0.3702, 0.4168, 0.9059], ["Hf", 0.3213, 0.4946, 0.7999], ["O", 0.6179, 0.1255, 0.4571], ["Hf", 0.6083, 0.7131, 0.8109], ["Ta", 0.2466, 0.2961, 0.5511], ["Ta", 0.7512, 0.1819, 0.6444], ["O", 0.4096, 0.2787, 0.5522], ["O", 0.8241, 0.9896, 0.8624], ["O", 0.2322, 0.7316, 0.5138], ["O", 0.3601, 0.8048, 0.7233], ["O", 0.9505, 0.4643, 0.4873], ["O", 0.7715, 0.2692, 0.4919], ["O", 0.0133, 0.8004, 0.7892], ["O", 0.674, 0.5656, 0.8447], ["Hf", 0.4068, 0.332, 0.6956], ["O", 0.4367, 0.1185, 0.7941], ["O", 0.1987, 0.6047, 0.7676], ["O", 0.3764, 0.3812, 0.4583], ["O", 0.2646, 0.5355, 0.9455], ["O", 0.0936, 0.9754, 0.6584], ["O", 0.4964, 0.2299, 0.9375], ["Ta", 0.8591, 0.9224, 0.7913], ["O", 0.7826, 0.713, 0.4999], ["Hf", 0.6451, 0.3867, 0.8507], ["Hf", 0.5002, 0.7385, 0.6058], ["O", 0.8821, 0.3644, 0.9853], ["O", 0.2184, 0.0752, 0.8485], ["O", 0.5257, 0.4735, 0.5107], ["Hf", 0.5433, 0.3842, 0.5804], ["O", 0.8281, 0.3661, 0.8569], ["O", 0.0832, 0.6811, 0.9654], ["O", 0.9935, 0.0268, 0.8095], ["O", 0.271, 0.2692, 0.8906], ["O", 0.7965, 0.2811, 0.6922], ["Hf", 0.3903, 0.9401, 0.7636], ["Hf", 0.6352, 0.6231, 0.5294], ["O", 0.003, 0.7719, 0.8797], ["Hf", 0.3011, 0.228, 0.823], ["O", 0.7515, 0.4777, 0.5527], ["Ta", 0.1652, 0.1029, 0.6932], ["O", 0.2088, 0.2541, 0.4938], ["O", 0.833, 0.9053, 0.732], ["Hf", 0.6378, 0.6287, 0.9132], ["O", 0.927, 0.2867, 0.7893], ["Hf", 0.2011, 0.6454, 0.5699], ["O", 0.2542, 0.0478, 0.9487], ["O", 0.7704, 0.7942, 0.8136], ["Hf", 0.5458, 0.9242, 0.5383], ["O", 0.6324, 0.7327, 0.7437], ["O", 0.6877, 0.0334, 0.6594], ["Hf", 0.5962, 0.1529, 0.7637], ["Ta", 0.8605, 0.3735, 0.5263], ["Ta", 0.6094, 0.1023, 0.9213], ["O", 0.284, 0.2029, 0.6717], ["Hf", 0.1503, 0.6452, 0.9061], ["O", 0.6778, 0.2668, 0.5979], ["O", 0.4558, 0.3611, 0.633], ["O", 0.8985, 0.14, 0.6214], ["O", 0.9655, 0.9249, 0.5806], ["O", 0.5542, 0.5656, 0.5889], ["O", 0.3839, 0.8657, 0.9831], ["O", 0.5075, 0.7191, 0.8722], ["O", 0.2877, 0.5454, 0.864], ["O", 0.0095, 0.2318, 0.869], ["O", 0.384, 0.3713, 0.9798], ["Hf", 0.8281, 0.8601, 0.5426], ["O", 0.5622, 0.9803, 0.733], ["O", 0.7535, 0.7702, 0.9044], ["O", 0.9709, 0.2876, 0.5591], ["O", 0.613, 0.1245, 0.988], ["O", 0.4999, 0.7491, 0.5296], ["O", 0.7525, 0.0077, 0.9431], ["O", 0.4776, 0.918, 0.5952], ["O", 0.5634, 0.7517, 0.666], ["O", 0.1648, 0.3649, 0.8177], ["O", 0.0609, 0.7088, 0.6046], ["O", 0.2383, 0.8014, 0.8885], ["O", 0.7147, 0.992, 0.5376], ["O", 0.4298, 0.3635, 0.8402], ["Hf", 0.1412, 0.1386, 0.91], ["O", 0.3344, 0.3373, 0.7619], ["Ta", 0.003, 0.4057, 0.8432], ["O", 0.5523, 0.2383, 0.7095], ["O", 0.6831, 0.1959, 0.877], ["O", 0.1139, 0.6113, 0.46], ["O", 0.7608, 0.0782, 0.7873], ["O", 0.4441, 0.9973, 0.492], ["Hf", 0.4027, 0.8608, 0.8664], ["Hf", 0.116, 0.9097, 0.8421], ["Hf", 0.6827, 0.8755, 0.6964], ["O", 0.0182, 0.0817, 0.5057], ["O", 0.5028, 0.992, 0.8976], ["O", 0.4628, 0.6054, 0.7845], ["O", 0.9732, 0.5115, 0.722], ["O", 0.538, 0.6895, 0.9627], ["O", 0.6284, 0.6081, 0.4594], ["Hf", 0.0124, 0.1025, 0.5706], ["O", 0.8376, 0.8213, 0.6529], ["O", 0.053, 0.2058, 0.9618], ["O", 0.3272, 0.6889, 0.6089], ["O", 0.2073, 0.4605, 0.5631], ["Ta", 0.0404, 0.6451, 0.7577], ["Ta", 0.8829, 0.8771, 0.9068], ["Ta", 0.002, 0.8206, 0.6484], ["O", 0.5079, 0.8716, 0.8105], ["O", 0.0469, 0.4992, 0.8904], ["O", 0.2811, 0.874, 0.8125], ["O", 0.9165, 0.857, 0.9702]]}, "structure_after_r2scan": {"lattice_angstrom": [[10.99, 0.0, 0.0], [0.0, 10.99, 0.0], [0.0, 0.0, 30.546]], "sites_fractional": [["Si", 0.9771, 0.9959, 0.4622], ["Si", 0.2671, 0.2819, 0.4446], ["Si", 0.0135, 0.5202, 0.4372], ["Si", 0.2186, 0.7167, 0.4584], ["Si", 0.5046, 0.0283, 0.4452], ["Si", 0.7202, 0.2174, 0.4447], ["Si", 0.4892, 0.4764, 0.4563], ["Si", 0.7282, 0.7044, 0.447], ["Ge", 0.121, 0.3717, 0.3993], ["Si", 0.3684, 0.1325, 0.4022], ["Ge", 0.1231, 0.8807, 0.4164], ["Si", 0.3762, 0.6238, 0.4138], ["Ge", 0.6179, 0.3718, 0.406], ["Si", 0.8757, 0.117, 0.4078], ["Ge", 0.6188, 0.8678, 0.41], ["Si", 0.8725, 0.6302, 0.3985], ["Si", 0.993, 0.2419, 0.3593], ["Ge", 0.2448, 0.9963, 0.3614], ["Si", 0.0047, 0.7599, 0.3609], ["Ge", 0.2566, 0.5072, 0.36], ["Si", 0.498, 0.2499, 0.3581], ["Ge", 0.7484, 0.9938, 0.3612], ["Si", 0.4939, 0.7449, 0.3626], ["Ge", 0.7464, 0.4956, 0.3584], ["Si", 0.1236, 0.1264, 0.3148], ["Si", 0.3764, 0.3736, 0.3148], ["Si", 0.1236, 0.6264, 0.3148], ["Si", 0.3764, 0.8736, 0.3148], ["Si", 0.6236, 0.1264, 0.3148], ["Si", 0.8764, 0.3736, 0.3148], ["Si", 0.6236, 0.6264, 0.3148], ["Si", 0.8764, 0.8736, 0.3148], ["Si", 0.9986, 0.0014, 0.2708], ["Si", 0.2514, 0.2486, 0.2708], ["Si", 0.9986, 0.5014, 0.2708], ["Si", 0.2514, 0.7486, 0.2708], ["Si", 0.4986, 0.0014, 0.2708], ["Si", 0.7514, 0.2486, 0.2708], ["Si", 0.4986, 0.5014, 0.2708], ["Si", 0.7514, 0.7486, 0.2708], ["Ge", 0.1236, 0.3736, 0.2259], ["Si", 0.3764, 0.1264, 0.2259], ["Ge", 0.1236, 0.8736, 0.2259], ["Si", 0.3764, 0.6264, 0.2259], ["Ge", 0.6236, 0.3736, 0.2259], ["Si", 0.8764, 0.1264, 0.2259], ["Ge", 0.6236, 0.8736, 0.2259], ["Si", 0.8764, 0.6264, 0.2259], ["Si", 0.9986, 0.2486, 0.1799], ["Ge", 0.2514, 0.0014, 0.1799], ["Si", 0.9986, 0.7486, 0.1799], ["Ge", 0.2514, 0.5014, 0.1799], ["Si", 0.4986, 0.2486, 0.1799], ["Ge", 0.7514, 0.0014, 0.1799], ["Si", 0.4986, 0.7486, 0.1799], ["Ge", 0.7514, 0.5014, 0.1799], ["Si", 0.1236, 0.1264, 0.1349], ["Si", 0.3764, 0.3736, 0.1349], ["Si", 0.1236, 0.6264, 0.1349], ["Si", 0.3764, 0.8736, 0.1349], ["Si", 0.6236, 0.1264, 0.1349], ["Si", 0.8764, 0.3736, 0.1349], ["Si", 0.6236, 0.6264, 0.1349], ["Si", 0.8764, 0.8736, 0.1349], ["Si", 0.002, 0.9992, 0.0904], ["Si", 0.2522, 0.2476, 0.0898], ["Si", 0.003, 0.5026, 0.0908], ["Si", 0.2479, 0.7499, 0.0911], ["Si", 0.5017, 0.0021, 0.0903], ["Si", 0.7472, 0.2505, 0.0898], ["Si", 0.5033, 0.4981, 0.0901], ["Si", 0.7532, 0.7469, 0.0904], ["Ge", 0.1248, 0.3737, 0.0449], ["Si", 0.3833, 0.1308, 0.0443], ["Ge", 0.1269, 0.8755, 0.0436], ["Si", 0.379, 0.6288, 0.0487], ["Ge", 0.6208, 0.3716, 0.0407], ["Si", 0.882, 0.1301, 0.0473], ["Ge", 0.6234, 0.8679, 0.0453], ["Si", 0.8852, 0.6306, 0.0456], ["Si", 0.9831, 0.2671, 0.0013], ["Ge", 0.2811, 0.9834, 0.9998], ["Si", 0.0004, 0.7568, 0.998], ["Ge", 0.278, 0.4849, 0.0024], ["Si", 0.4891, 0.2538, 0.9929], ["Ge", 0.7372, 0.0193, 0.0045], ["Si", 0.4781, 0.7629, 0.0019], ["Ge", 0.7818, 0.482, 0.0022], ["O", 0.9005, 0.8831, 0.4817], ["O", 0.1599, 0.157, 0.5853], ["O", 0.2267, 0.0266, 0.7427], ["O", 0.4339, 0.4998, 0.7023], ["O", 0.5468, 0.4544, 0.9048], ["O", 0.6402, 0.2979, 0.793], ["Hf", 0.9383, 0.3334, 0.7273], ["O", 0.0396, 0.7353, 0.6986], ["O", 0.9775, 0.5398, 0.8028], ["O", 0.7537, 0.5395, 0.9502], ["Hf", 0.4746, 0.6629, 0.7195], ["O", 0.0397, 0.986, 0.8982], ["Hf", 0.8533, 0.1681, 0.8376], ["O", 0.6884, 0.7531, 0.5741], ["O", 0.0609, 0.2185, 0.7051], ["Hf", 0.3692, 0.4114, 0.9065], ["Hf", 0.3207, 0.4911, 0.8], ["O", 0.6128, 0.1237, 0.459], ["Hf", 0.6057, 0.7103, 0.8114], ["Ta", 0.2064, 0.2928, 0.5495], ["Ta", 0.7251, 0.1871, 0.6462], ["O", 0.3709, 0.2772, 0.5504], ["O", 0.8222, 0.9877, 0.8624], ["O", 0.232, 0.7325, 0.512], ["O", 0.3596, 0.7961, 0.7239], ["O", 0.9466, 0.4614, 0.4811], ["O", 0.7715, 0.264, 0.4935], ["O", 0.0113, 0.7952, 0.7881], ["O", 0.6716, 0.5618, 0.8442], ["Hf", 0.4053, 0.3232, 0.6955], ["O", 0.4338, 0.1162, 0.7907], ["O", 0.1994, 0.599, 0.7661], ["O", 0.3688, 0.3798, 0.4586], ["O", 0.2629, 0.5314, 0.9452], ["O", 0.0827, 0.9705, 0.6575], ["O", 0.495, 0.2278, 0.9377], ["Ta", 0.857, 0.9172, 0.7913], ["O", 0.7771, 0.706, 0.4989], ["Hf", 0.641, 0.3831, 0.8495], ["Hf", 0.5015, 0.7267, 0.6048], ["O", 0.8807, 0.3614, 0.9849], ["O", 0.2169, 0.0723, 0.8478], ["O", 0.5217, 0.4631, 0.5106], ["Hf", 0.4986, 0.3777, 0.5817], ["O", 0.8258, 0.3635, 0.8532], ["O", 0.0826, 0.6766, 0.9651], ["O", 0.9908, 0.0219, 0.8092], ["O", 0.2685, 0.2659, 0.89], ["O", 0.8006, 0.2777, 0.6913], ["Hf", 0.3862, 0.9344, 0.763], ["Hf", 0.6382, 0.6054, 0.5298], ["O", 0.001, 0.7702, 0.8793], ["Hf", 0.2982, 0.2243, 0.822], ["O", 0.7736, 0.4797, 0.5518], ["Ta", 0.1662, 0.0917, 0.6924], ["O", 0.1906, 0.251, 0.4904], ["O", 0.8294, 0.9008, 0.7321], ["Hf", 0.637, 0.6242, 0.9137], ["O", 0.9269, 0.2794, 0.7868], ["Hf", 0.1961, 0.6446, 0.5674], ["O", 0.2528, 0.0453, 0.9482], ["O", 0.7678, 0.7913, 0.8146], ["Hf", 0.5381, 0.9089, 0.5353], ["O", 0.6339, 0.7273, 0.744], ["O", 0.6882, 0.0298, 0.6609], ["Hf", 0.595, 0.1472, 0.761], ["Ta", 0.8707, 0.3718, 0.5232], ["Ta", 0.6095, 0.1009, 0.9209], ["O", 0.2985, 0.1747, 0.6736], ["Hf", 0.1498, 0.6412, 0.9061], ["O", 0.6261, 0.2679, 0.6055], ["O", 0.3982, 0.3698, 0.632], ["O", 0.8585, 0.1604, 0.6102], ["O", 0.9513, 0.9222, 0.5827], ["O", 0.5536, 0.5509, 0.589], ["O", 0.3852, 0.8642, 0.9822], ["O", 0.5074, 0.7181, 0.8727], ["O", 0.286, 0.5413, 0.8637], ["O", 0.0069, 0.2292, 0.8677], ["O", 0.3835, 0.3693, 0.9794], ["Hf", 0.8222, 0.8493, 0.5417], ["O", 0.5578, 0.9743, 0.7321], ["O", 0.7546, 0.7651, 0.9049], ["O", 0.9955, 0.2948, 0.5539], ["O", 0.6139, 0.1264, 0.9873], ["O", 0.5007, 0.733, 0.5291], ["O", 0.7506, 0.0057, 0.9437], ["O", 0.477, 0.9049, 0.5935], ["O", 0.5611, 0.7461, 0.6658], ["O", 0.1638, 0.361, 0.8166], ["O", 0.057, 0.708, 0.603], ["O", 0.237, 0.7975, 0.8882], ["O", 0.7064, 0.9763, 0.5339], ["O", 0.4271, 0.3586, 0.8397], ["Hf", 0.1398, 0.1365, 0.9101], ["O", 0.3325, 0.3339, 0.76], ["Ta", 0.0008, 0.4024, 0.8416], ["O", 0.5592, 0.2313, 0.7033], ["O", 0.6829, 0.1966, 0.8771], ["O", 0.113, 0.6106, 0.4587], ["O", 0.7559, 0.0733, 0.7869], ["O", 0.4371, 0.9876, 0.4902], ["Hf", 0.4019, 0.8587, 0.8666], ["Hf", 0.1147, 0.9066, 0.842], ["Hf", 0.6805, 0.869, 0.6957], ["O", 0.0056, 0.0766, 0.5068], ["O", 0.5028, 0.9913, 0.8967], ["O", 0.461, 0.6031, 0.7853], ["O", 0.9795, 0.5053, 0.7199], ["O", 0.5377, 0.6863, 0.9629], ["O", 0.6259, 0.5978, 0.4596], ["Hf", 0.9945, 0.0984, 0.571], ["O", 0.8307, 0.8116, 0.6533], ["O", 0.0513, 0.2058, 0.9609], ["O", 0.3278, 0.677, 0.6055], ["O", 0.1898, 0.4638, 0.5601], ["Ta", 0.0413, 0.6406, 0.7558], ["Ta", 0.8817, 0.8746, 0.9071], ["Ta", 0.9951, 0.8163, 0.6469], ["O", 0.5047, 0.8685, 0.8103], ["O", 0.044, 0.498, 0.8882], ["O", 0.2797, 0.8701, 0.8128], ["O", 0.9175, 0.853, 0.9698]]}, "definitions": "The barrier for holes is the channel's valence edge less the insulator's, and that for electrons is the insulator's conduction edge less the channel's. By our own rule, the glass's valence edge passes over one filled level for every 20 anions, which in oxides usually puts it 0.2 to 0.7 eV under the highest, and with nitrogen can put it further. Its conduction edge passes over up to as many empty levels that are spread over fewer than ten atoms.", "run_times": ["r²SCAN and HSE06 on the channel's crystal in our DFT code (8 atoms): 120 s on 16 vCPUs (Intel Xeon).", "melt, quench and vibrations of the glass with PET-MAD, 6 runs (104 atoms): 1,465 to 3,469 s each on 4 vCPUs (AMD EPYC, Intel Xeon).", "r²SCAN relaxation of the glass in our DFT code, 6 runs (104 atoms): 164 to 480 s each on 16 vCPUs (AMD EPYC).", "levels of the glass in our DFT code, once with HSE06 and twice with dielectric-dependent PBE0, 6 runs (104 atoms): 425 to 805 s each on 16 vCPUs (AMD EPYC, Intel Xeon).", "melt and quench of the insulator on the channel with PET-MAD, 10 runs (211 atoms): 519 to 1,513 s each on 16 vCPUs (AMD EPYC, Intel Xeon).", "r²SCAN relaxation of the stack in our DFT code, 10 runs (211 atoms): 161 to 414 s each on 16 vCPUs (AMD EPYC, Intel Xeon)."]}